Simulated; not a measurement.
{"property": "migration barrier of a dopant or an impurity", "host": "SiO2", "host_structure": "α-quartz", "guest": "Ag", "defect": "interstitial Ag", "charge": 1, "unpaired_electrons": 0, "choice_of_charge": "A rough first look in r²SCAN tried the charges +2, +1 and 0. This one was taken as the lowest of those over part of the gap. It needn't be the stable one at a given Fermi level.", "definition": "The highest point of the lowest path that was found on which the guest can travel without end in at least one direction, counted from the defect's lowest form (a form is a relaxed local minimum), at a fixed charge and spin. As for diffusion in equilibrium, the path needn't pass through that form, though a guest that starts there has to get out of it first. The guest may take a host atom's site while that atom stays beside it (within 3.3 Å for the lowest form, unless the path has a lower one, and about 4.7 Å on the way, or 0.3 Å more in the larger cell). It leaves out the energy to form the defect, and any trapping at others.", "method": "Plane-wave PAW DFT in our DFT code, on the host's r²SCAN lattice, with the supercell fixed and all atoms free. Forms were relaxed from many starts and joined by climbing-image elastic bands, in r²SCAN at 420 eV, in 72 sites with one mean-value k-point. The search then went on from its low forms and hops in 243 sites with the Γ point. In all it took 58 relaxations and 14 bands in r²SCAN. r²SCAN's barrier is from single points on the deciding structures, at 520 eV with one mean-value k-point. HSE06's adds to each of those the change from r²SCAN to HSE06 in the 72-site cell, where both relaxed the forms and the bands. HSE06 had no search of its own. The barrier has no spin polarisation. Single points at 420 eV, with the searches' k-points, then tested the lowest form and the highest saddle against r²SCAN's triplet and, if that lay under 2.5 eV above, against a start with opposite spins. Warnings about magnetism can come from those. A charged cell has a uniform background, and no correction, which would nearly cancel in a barrier. There is no zero-point, thermal, spin–orbit or added dispersion term.", "known_errors": "Against measured barriers of interstitials, r²SCAN missed 13 in covalent semiconductors, mostly silicon, by 0.11 eV on average (at worst 0.75 too low); 5 of H, Li and He in TiO₂, SnO₂ and In₂O₃ by 0.42 eV on average (at worst 1.15 too low); and 10 loosely measured ones, most in nitrides, by 0.43 eV on average (at worst 1.15 too low). HSE06 did about as well. None was of a halogen or in HfO₂, ZrO₂ or Al₂O₃, and a measured barrier can include trapping or be along a harder direction. The search can miss a lower form or path. A second one, with other random starts and twice the effort, moved 3 of 97 barriers by over 0.1 eV. VASP, on the same structures, came within 0.02 eV of 18 r²SCAN barriers of closed-shell defects in hosts with a gap, on average, and 0.11 at worst.", "migration_barrier_eV": {"r2SCAN": 0.07, "HSE06": 0.06}, "r2SCAN_barrier_is_for_travel": "along [0 0 1]", "directions": {"about": "These are r²SCAN's as relaxed, and those by extent count from form A. Directions and planes are in the conventional cell, and stand for their equivalents, which together may span more dimensions than one path does. All but the lowest had a lighter search, and so are upper bounds.", "r2SCAN_barriers_by_extent_of_travel_eV": {"along [0 0 1]": 0.07, "in all three dimensions": 0.89}}, "path": {"about": "Structures and energies here are r²SCAN's as relaxed, before the final single points, and energies count from form A. A letter stands for all of a form's copies by symmetry, and a hop may be taken either way. Up to five of the lowest forms are listed, with those on the path. Other atoms than those named may lie well off their sites.", "forms": {"A": {"r2SCAN_energy_eV": 0.0, "is": "Ag between the sites. Nearest to the guest are 2 O at 2.21 Å, 2 O at 2.51 to 2.52 Å and 2 O at 2.72 Å."}}, "hops": [{"hop": 1, "between": ["A", "A"], "largest_moves": "Ag by 2.0 Å", "r2SCAN_energies_along_it_eV": [0.0, 0.03, 0.07, 0.07, 0.02, 0.0], "is_the_highest": true}], "a_sequence_of_hops_that_repeats": [1], "at_the_highest_saddle": "Nearest to the guest are 4 O at 2.27 to 2.30 Å and 1 Si at 2.81 Å."}, "r2SCAN_as_relaxed_by_sites_in_the_supercell_eV": {"72": 0.06, "243": 0.07, "72, for the larger cell's form and saddle": 0.06}, "structures": {"about": "The cells are the host's r²SCAN ones. The atoms are those within 4.5 Å of the guest, in Å from it, as r²SCAN relaxed them. The saddle needn't lie beside the lowest form.", "space_group": "P3_221 (154)", "conventional_cell_ang": [[4.921, 0.0, 0.0], [-2.46, 4.262, 0.0], [0.0, 0.0, 5.416]], "supercell_ang": [[-7.381, 12.785, 0.0], [-7.381, -12.785, 0.0], [0.0, 8.523, 16.249]], "lowest_form": ["Ag 0.00 0.00 0.00", "O -0.31 2.18 0.20", "O -0.31 -2.18 -0.20", "O 0.84 -1.26 2.00", "O 0.84 1.26 -2.01", "O -2.14 0.76 1.50", "O -2.14 -0.76 -1.51", "Si 0.81 -2.53 0.96", "Si 0.81 2.53 -0.96", "Si -1.79 2.23 0.91", "Si -1.79 -2.23 -0.92", "O 2.56 0.62 1.46", "O 2.56 -0.62 -1.47", "Si 1.73 -0.06 2.68", "Si 1.73 0.06 -2.69", "O 2.23 2.64 -0.23", "O 2.23 -2.64 0.23", "O 0.75 1.05 3.32", "O 0.75 -1.05 -3.32", "O -2.81 -2.65 0.23", "O -2.81 2.65 -0.24", "Si 3.19 2.02 0.92", "Si 3.19 -2.02 -0.93", "Si -3.10 0.07 2.65", "Si -3.10 -0.07 -2.65", "O 0.37 -3.87 1.69", "O 0.37 3.87 -1.70", "O -1.75 3.27 2.13", "O -1.75 -3.27 -2.13", "O -2.16 -0.60 3.78", "O -2.16 0.60 -3.78"], "highest_saddle": ["Ag 0.00 0.00 0.00", "O -1.92 -1.02 -0.65", "O 0.08 -2.17 0.65", "O 0.33 1.96 1.14", "O 1.54 1.27 -1.14", "Si -1.40 -2.44 0.00", "Si 1.42 2.46 0.00", "O -1.57 0.60 2.41", "O 1.31 -1.07 -2.41", "Si -1.17 2.05 1.82", "Si 2.36 0.02 -1.82", "Si -2.73 -0.17 -1.80", "Si 1.22 -2.45 1.80", "O 1.25 -1.18 2.80", "O -1.65 0.49 -2.81", "O -2.18 2.45 0.63", "O 3.21 -0.66 -0.64", "O -3.57 0.98 -1.07", "O 2.64 -2.61 1.07", "O -2.36 -2.86 1.19", "O -1.30 -3.48 -1.19", "O 0.87 3.78 -0.70", "O 2.84 2.64 0.70", "O -1.06 2.99 -2.36", "O 3.12 0.57 2.36", "Si 2.21 -0.08 3.52", "Si -1.17 1.87 -3.53", "Si -3.65 2.17 0.03", "Si 3.71 -2.08 -0.03", "Si -2.56 -0.04 3.55", "Si 1.25 -2.24 -3.56", "O -1.16 3.12 3.01", "O 3.28 0.56 -3.01"]}, "warnings_in_any_run_including_those_set_aside": {"cutoff_below_recommended": "The cutoff of 420 eV is below the recommended 500 eV."}, "run_times": ["a first look at one charge, with several r²SCAN relaxations side by side, in our DFT code (73 atoms): 180 s on 16 vCPUs (AMD EPYC).", "a stretch of the search, which is many r²SCAN relaxations and elastic bands, in our DFT code, 2 runs (73 to 244 atoms): 890 to 947 s each on 16 vCPUs (AMD EPYC).", "r²SCAN single point, in our DFT code, 2 runs (73 atoms): 14 to 16 s each on 16 vCPUs (AMD EPYC).", "r²SCAN single point, at the higher cutoff and on the finer mesh, in our DFT code, 2 runs (244 atoms): 48 to 62 s each on 16 vCPUs (AMD EPYC).", "relaxations in r²SCAN and then in HSE06, in our DFT code (73 atoms): 50 s on 16 vCPUs (AMD EPYC).", "elastic bands in r²SCAN and then in HSE06, with their ends' relaxations, in our DFT code (73 atoms): 145 s on 16 vCPUs (AMD EPYC).", "HSE06 single point, in our DFT code (73 atoms): 32 s on 16 vCPUs (AMD EPYC).", "r²SCAN single points that test a closed shell against spin-polarised states, in our DFT code, 3 runs (73 to 244 atoms): 41 to 129 s each on 16 vCPUs (AMD EPYC)."]}